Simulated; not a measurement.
{"formula": "TiRuAs", "space_group": "Ima2", "property": "relaxed structure and formation energy", "method": {"name": "r²SCAN", "program": "dft", "known_error": "On compounds other than oxides and halides in our tests, it missed measured formation enthalpies by 0.06 eV per atom and volumes by 1.6% on average. Its competing phases and elements may have used one too. Put on one zero, their energies agreed within 0.13 meV per atom in nine of ten, but about one magnetic run in fifty ended in another state."}, "notes": ["A learned potential took the relaxation's first steps, and DFT finished it. No distortion of lower symmetry was looked for, except any that an order of spins or orbitals brings, so the crystal may be unstable against one.", "The hull is built from a list of measured and predicted phases of these elements, in the same method. Most of those were relaxed by a learned potential and then loosely by DFT, which in a few left the potential's cell as it was.", "In our tests the cohesive energies of 22 transition metals missed by 0.4 eV per atom on average, and a compound carries its elements' errors in proportion.", "The states at the Fermi level are averaged over about 0.1 eV.", "A label such as Ti1 counts that element's sites, in the structure's order.", "r²SCAN can give a metal moments that are too large, or that the real one lacks, and can choose the wrong order."], "caution": "Some of these results are doubtful; see the notes after them.", "structure": {"cell": {"a": 7.355, "b": 11.182, "c": 6.49}, "sites": [["Ti", "4b", 0.25, 0.0005, 0], ["Ti", "4b", 0.25, 0.1951, 0.3762], ["Ti", "4b", 0.25, 0.7185, 0.8573], ["Ru", "4a", 0, 0, 0.331], ["Ru", "8c", 0.0404, 0.1236, 0.7052], ["As", "4b", 0.25, 0.536, 0.0847], ["As", "8c", 0.0029, 0.1669, 0.0796]], "relaxed_in": "r²SCAN", "before_relaxation": {"source": "a calculated one from the Materials Project", "space_group": "Ima2", "cell": {"a": 7.368, "b": 11.195, "c": 6.492}, "sites": [["Ti", "4b", 0.25, 0.0008, 0], ["Ti", "4b", 0.25, 0.1953, 0.3752], ["Ti", "4b", 0.25, 0.7181, 0.8572], ["Ru", "4a", 0, 0, 0.3298], ["Ru", "8c", 0.0403, 0.1236, 0.7044], ["As", "4b", 0.25, 0.5357, 0.0837], ["As", "8c", 0.0027, 0.167, 0.0788]]}}, "values": {"formation_energy_eV_per_atom": -0.789, "energy_above_hull_meV_per_atom": 20, "cohesive_energy_eV_per_atom": 5.41, "band_gap_eV": 0.0, "states_at_fermi_level_per_eV_per_atom": 0.5, "unenhanced_sommerfeld_coefficient_mJ_per_K2_per_mol_of_atoms": 1.18, "density_g_per_cm3": 8.36, "volume_Å3_per_atom": 14.83, "magnetic_order": "ferromagnetic", "kind_of_order_is_decided_in_this_method": false, "net_moment_μB_per_formula_unit": 0.31, "dimensions_of_bonding": 3, "is_polar": true, "nearest_neighbours_Å": {"Ru–As": 2.48, "Ti–As": 2.52}, "neighbours": {"Ti1": "5 As (2 at 2.65, 2 at 2.69 and 1 at 2.73 Å), 6 Ru (2 at 2.82, 2 at 2.83 and 2 at 3.19 Å) and 4 Ti at 3.27 to 3.50 Å", "Ti2": "5 As (2 at 2.67, 2 at 2.73 and 1 at 2.92 Å), 6 Ru (2 at 2.75, 2 at 2.78 and 2 at 2.87 Å) and 4 Ti (1 at 3.27, 2 at 3.47 and 1 at 3.50 Å)", "Ti3": "5 As (1 at 2.52, 2 at 2.65 and 2 at 2.68 Å), 6 Ru (2 at 2.94, 2 at 3.06 and 2 at 3.28 Å) and 4 Ti (1 at 3.29, 2 at 3.32 and 1 at 3.37 Å) [1 more As at 3.27 Å]", "Ru1": "4 As (2 at 2.48 and 2 at 2.50 Å), 2 Ru at 2.81 Å and 6 Ti (2 at 2.83, 2 at 2.87 and 2 at 3.06 Å) [RuAs₄ tetrahedron, angles 98 to 123°]", "Ru2": "4 As (2 at 2.48, 1 at 2.49 and 1 at 2.50 Å), 6 Ti at 2.75 to 3.28 Å and 3 Ru (1 at 2.81, 1 at 2.83 and 1 at 3.08 Å)", "As1": "6 Ru (4 at 2.48 and 2 at 2.50 Å) and 3 Ti (1 at 2.52, 1 at 2.73 and 1 at 2.92 Å)", "As2": "3 Ru (1 at 2.48, 1 at 2.49 and 1 at 2.50 Å) and 6 Ti at 2.65 to 2.73 Å"}, "lowest_mixture_of_other_formulas": [{"formula": "Ti5Ru6As6", "space_group": "Cm", "share_of_atoms": 0.809, "formation_energy_eV_per_atom": -0.776, "structure_is_from": "our own calculations"}, {"formula": "TiAs", "space_group": "P6_3/mmc", "share_of_atoms": 0.095, "formation_energy_eV_per_atom": -1.06, "structure_is_from": "the Materials Project"}, {"formula": "TiRu", "space_group": "Pm-3m", "share_of_atoms": 0.095, "formation_energy_eV_per_atom": -0.839, "structure_is_from": "the Materials Project"}], "energy_above_that_mixture_meV_per_atom": 20}, "notes_on_the_results": {"notes": ["The formation energy is relative to ω-Ti (lower in r²SCAN than its usual form), hcp Ru and black As (not its usual form).", "Another structure of this formula, one built by analogy with a form of HfRuAs, in space group P-62m, lies 15 meV per atom above the crystal.", "The relaxed crystal is itself among the listed phases, one from the Materials Project, and the Materials Project or the COD lists a sample in its space group.", "The magnetic order is undecided, since the lowest states are too close to rank with confidence."]}, "run_times": {"relaxation_and_ground_state": ["r²SCAN single point, 2 runs (18 atoms): 33 s (32 k-points, spin-polarised) and 42 s (180 k-points, light settings) on 4 vCPUs (AMD EPYC).", "r²SCAN single point, 12 runs (spin-polarised): from 23 s (18 atoms, 180 k-points, light settings) to 2.4 min (36 atoms, 108 k-points, light settings) on 16 vCPUs (AMD EPYC), summing to 14 min.", "r²SCAN relaxation (18 atoms, 144 k-points, spin-polarised, 5 steps): 53 s on 16 vCPUs (AMD EPYC).", "r²SCAN single point with band energies (18 atoms, 384 k-points, bands at 141 k-points, spin-polarised): 94 s on 16 vCPUs (AMD EPYC).", "Together these used 4.4 vCPU-hours."]}}